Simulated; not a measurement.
{"formula": "Ba3CaPa2O9", "space_group": "P-3m1", "property": "band gap", "method": {"name": "HSE06, without phonons or spin–orbit coupling, but for the values that name the coupling", "program": "dft", "known_error": "In our three tests on gaps that end in an empty f level, HSE06 without spin–orbit coupling lay 0 to 1.1 eV above the measured optical gap."}, "notes": ["HSE06's band edges were sought on its k-mesh, at points where the ground state's bands lie at or near their edges, and where its own levels pointed to a narrower gap. So a place that symmetry doesn't fix is usually taken from those bands, and is only rough.", "The change that spin–orbit coupling makes to the gap is from HSE06 made self-consistent with it.", "Coordinates of k are in the reciprocal axes of the conventional cell.", "The remaining notes are on the crystal's structure and ground state.", "Few compounds of Pa have been made, so a missing competing phase is likelier than usual."], "values": {"band_gap_eV": 5.24, "gap_type": "indirect", "valence_top_at": "K", "conduction_bottom_at": "L", "least_direct_gap_eV": 5.35, "least_direct_gap_at": "near k = (0, 0.33, 0.33)", "band_gap_with_spin_orbit_eV": 4.91, "least_direct_gap_with_spin_orbit_eV": 4.99}, "structure": {"cell": {"a": 6.235, "c": 7.674}, "sites": [["Ba", "1a", 0, 0, 0], ["Ba", "2d", "1/3", "2/3", 0.3551], ["Ca", "1b", 0, 0, 0.5], ["Pa", "2d", "1/3", "2/3", 0.8304], ["O", "3e", 0.5, 0, 0], ["O", "6i", 0.1732, 0.8268, 0.6722]], "relaxed_in": "r²SCAN", "starting_structure": "a calculated one from the Alexandria database"}, "ground_state": {"method": "r²SCAN", "program": "dft", "energy_above_hull_meV_per_atom": 3, "band_gap_eV": 3.68, "band_gap_with_spin_orbit_eV": 3.38, "magnetic_order": "none"}, "run_times": {"this_property": ["HSE06 single point with band energies, 2 runs (15 atoms, 18 k-points): 37 s (bands at 2 k-points) and 42 s (bands at 1 k-point) on 16 vCPUs.", "HSE06+SOC single point with band energies (15 atoms, 18 k-points, bands at 1 k-point): 4.0 min on 16 vCPUs (Intel Xeon).", "Together these used 85 vCPU-minutes."]}}